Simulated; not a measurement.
{"formula": "AuGaCr4S8", "space_group": "F-43m", "property": "lattice thermal conductivity", "of": {"temperature_K": 300}, "method": {"name": "the phonons' Boltzmann equation with three-phonon, four-phonon and isotope scattering but none by spins, and wave-like tunnelling between branches, on forces from r²SCAN", "program": "The DFT code, phono3py 4.13 and FourPhonon 1.3, with our own scripts for the force constants", "known_error": "In our test of r²SCAN near 300 K on 44 crystals that are bonded in three dimensions, it lay typically 13% above single crystals' measured values and 50% above polycrystals', and one in ten was off by a factor of 2. None of those was a metal or a magnet, or held hydrogen."}, "notes": ["The crystal is taken as perfectly ordered, and any mixing of its elements on one kind of site, as in a solid solution, would usually lower the conductivity, and greatly if their masses differ widely.", "The conductivity is a mean over directions, for the perfect lattice as it is at 0 K, whether or not that survives to this temperature.", "The force constants were fitted to the forces in 28 randomly displaced supercells, with Born charges found by perturbation theory with PBEsol+U, on the crystal as relaxed in that, with a U of 2.8 eV on Cr.", "The strongest bonds set the cubic forces' share, which says little of a loosely held atom.", "The carriers' medians are weighted by the heat that each mode carries, and that of the free path needn't be the product of the other two. These medians follow whichever modes still carry the heat, so more scattering can raise them.", "Branches are counted from the lowest at each wavevector.", "The phonons' mesh has 729 wavevectors, and a listed mode's share of the heat is that of all its equivalent wavevectors together. The modes nearest Γ also stand for the longer waves that the mesh misses, so their shares, and those of the lowest frequencies, depend on the mesh.", "Tunnelling between branches is in the conductivity, and is left out of the shares of the heat and of the medians.", "The heat capacity and the diffusivity too are the vibrations' alone.", "Wavevectors q are in the reciprocal axes of the conventional cell.", "The values leave out spin–orbit coupling.", "The remaining notes are on the crystal's structure and ground state.", "r²SCAN can choose the wrong magnetic order, or give one to a crystal that really has none."], "caution": "The crystal's structure or ground state is in some doubt; see the notes after the results.", "values": {"conductivity_W_per_m_K": 4.5, "isotopically_pure_conductivity_W_per_m_K": 4.5, "conductivity_in_100_nm_grains_W_per_m_K": 2.7, "frequency_below_which_heat_is_carried_in_100_nm_grains_cm-1": {"50%": 114, "90%": 206}, "percent_of_heat_by_the_lowest_three_branches_in_100_nm_grains": 25, "lattice_thermal_diffusivity_mm2_per_s": 2.2, "isochoric_heat_capacity_MJ_per_m3_K": 2.0, "heat_carriers": {"median_free_path_nm": 22, "median_speed_km_per_s": 2.5, "median_lifetime_ps": 10, "percent_of_heat_capacity_that_carries_half_the_heat": 0.88}, "frequency_below_which_heat_is_carried_cm-1": {"50%": 46, "90%": 187}, "percent_of_heat_by_frequency_cm-1": {"0 to 25": 33, "25 to 50": 18, "50 to 75": 1, "75 to 100": 11, "100 to 125": 9, "125 to 150": 12, "150 to 175": 6, "175 to 200": 4, "200 to 225": 3, "over 225": 4}, "percent_of_heat_by_branch": {"1": 23, "2": 22, "3": 6, "4": 5, "5": 5, "6": 8, "7 to 42": 30}, "modes_that_carry_the_most_heat": [{"branch": 1, "at": "q = (1/9, 1/9, 1/9)", "equivalent_wavevectors": 8, "frequency_cm-1": 17, "speed_km_per_s": 2.6, "lifetime_ps": 210, "percent_of_heat": 10.8}, {"branch": 2, "at": "q = (1/9, 1/9, 1/9)", "equivalent_wavevectors": 8, "frequency_cm-1": 17, "speed_km_per_s": 2.6, "lifetime_ps": 210, "percent_of_heat": 10.8}, {"branch": 2, "at": "q = (2/9, 0, 0)", "equivalent_wavevectors": 6, "frequency_cm-1": 21, "speed_km_per_s": 2.7, "lifetime_ps": 150, "percent_of_heat": 5.4}, {"branch": 1, "at": "q = (2/9, 0, 0)", "equivalent_wavevectors": 6, "frequency_cm-1": 21, "speed_km_per_s": 2.7, "lifetime_ps": 150, "percent_of_heat": 5.4}, {"branch": 3, "at": "q = (1/9, 1/9, 1/9)", "equivalent_wavevectors": 8, "frequency_cm-1": 35, "speed_km_per_s": 4.6, "lifetime_ps": 23, "percent_of_heat": 3.7}, {"branch": 1, "at": "q = (2/9, 2/9, 0)", "equivalent_wavevectors": 12, "frequency_cm-1": 27, "speed_km_per_s": 2.4, "lifetime_ps": 43, "percent_of_heat": 2.2}, {"branch": 2, "at": "q = (1/3, 1/9, 1/9)", "equivalent_wavevectors": 24, "frequency_cm-1": 33, "speed_km_per_s": 2.2, "lifetime_ps": 26, "percent_of_heat": 2.0}, {"branch": 1, "at": "q = (1/3, 1/9, 1/9)", "equivalent_wavevectors": 24, "frequency_cm-1": 32, "speed_km_per_s": 2.0, "lifetime_ps": 27, "percent_of_heat": 1.8}], "heat_capacity_weighted_anharmonic_linewidth_percent_of_frequency": 1.1, "cubic_forces_at_classical_thermal_displacements_percent_of_harmonic": 17, "four_phonon_percent_of_heat_carrying_phonons_scattering": 11, "tunnelling_percent_of_conductivity": 4}, "structure": {"cell": {"a": 10.072}, "sites": [["Au", "4a", 0, 0, 0], ["Ga", "4c", 0.25, 0.25, 0.25], ["Cr", "16e", 0.6279, 0.6279, 0.6279], ["S", "16e", 0.3829, 0.3829, 0.3829], ["S", "16e", 0.8615, 0.8615, 0.8615]], "relaxed_in": "r²SCAN", "starting_structure": "a guess, made by putting other elements into another crystal's structure, and relaxing or resizing it with learned potentials"}, "ground_state": {"method": "r²SCAN", "program": "dft", "energy_above_hull_meV_per_atom": 7, "magnetic_order": "antiferromagnetic"}, "notes_on_the_results": {"notes": ["The forces are those of the antiferromagnetic state that was calculated, at 0 K. Its spins then have less symmetry than the crystal, so the fit averages the force constants over their domains, and misses the harmonic forces by 2.6%. Heat that the spins carry is left out, and so is their scattering of phonons. That scattering would lower the lattice's part, above all where the spins are disordered. In our test at 300 K, MnF₂, MnO and MnTe, and NiO and Fe₂O₃ with a U, came out at 0.7 to 1.4 times their measured conductivities, but Cr₂O₃ at 3.4 times.", "The conductivity would be 13% higher without four-phonon scattering, and unchanged in the relaxation-time approximation.", "Our own correction for the longest sound waves, which phono3py's mesh samples poorly, gives 15% of the conductivity.", "The grains' walls are taken to scatter every phonon. The conductivity in grains includes 0.17 W/(m K) of tunnelling, which was calculated again with the walls' scattering added to the modes' widths.", "Tunnelling isn't calculated again for the mean values without four-phonon scattering and with one isotope of each element, but is held at 0.18 W/(m K).", "By the fitted force constants, the lowest optical mode at Γ is 66 cm⁻¹, with 69% of its kinetic energy on Au, 15% on S and 12% on Cr; and the lowest mode of the waves that double the cell, at L, is 48 cm⁻¹, moving the atoms mostly across the wavevector, with 84% of its kinetic energy on Au. A mode can be low because its atoms are heavy, so these shares needn't show which atom is held most loosely.", "A separate calculation of its harmonic spectrum, by frozen waves, found no imaginary mode at its own wavevectors.", "The remaining notes are on the crystal's structure and ground state.", "In its magnetic order, a distortion strains the crystal by up to 0.3%, which is averaged out in the structure that is given.", "Without a U, the gap in r²SCAN of a compound with moments on an open d shell can be several times too narrow."]}, "run_times": {"this_property": ["Drawing of randomly displaced supercells: 1 s on 4 vCPUs (AMD EPYC).", "r²SCAN single point, 32 runs (spin-polarised): from 29 s (84 atoms, 4 k-points) to 3.6 min (140 atoms, 12 k-points) on 16 vCPUs (AMD EPYC), summing to 39 min.", "PBEsol+U single point, 2 runs (28 atoms, spin-polarised): 29 s (36 k-points) and 59 s (72 k-points) on 4 vCPUs (AMD EPYC).", "PBEsol+U single point (28 atoms, 128 k-points, spin-polarised): 22 s on 16 vCPUs (AMD EPYC).", "PBEsol+U relaxation (28 atoms, 36 k-points, spin-polarised, 5 steps): 27 s on 16 vCPUs (AMD EPYC).", "PBEsol+U single point with band energies, 2 runs (28 atoms, 72 k-points, spin-polarised): 20 s (bands at 3 k-points) and 48 s (bands at 45 k-points) on 16 vCPUs (AMD EPYC).", "PBEsol+U DFPT permittivity and Born charges with their ground state (28 atoms, 75 k-points, further k-points of its own for the field's response, spin-polarised): 3.1 min on 16 vCPUs (AMD EPYC).", "phono3py and FourPhonon, phonon Boltzmann transport with three-phonon scattering and randomly sampled four-phonon processes, after a fit of force constants to given forces (14 atoms, 729 three-phonon q-points): 95 s on 16 vCPUs (AMD EPYC).", "Together these used 12 vCPU-hours."]}}